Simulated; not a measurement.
{"formula": "HfAl2", "space_group": "P6_3/mmc", "property": "relaxed structure and ground state", "method": {"name": "revPBE", "program": "dft", "in_general": "The crystal is relaxed with density functional theory in a plane-wave PAW code, using revPBE, a GGA functional, with spin. DFT starts from a learned potential's guess (PET-MAD or PET-OMat) where that lies near the starting structure, and from the starting structure too where the guess goes far. A few collinear magnetic orders are tried wherever a moment survives, and the relaxation keeps the starting symmetry unless such an order lowers it. All this is at 0 K, for perfectly ordered crystals, without zero-point energy, spin–orbit coupling, a Hubbard U or long-range dispersion forces."}, "structure": {"cell": {"a": 5.283, "c": 8.747}, "sites": [["Hf", "4f", "1/3", "2/3", 0.0643], ["Al", "2a", 0, 0, 0], ["Al", "6h", 0.8292, 0.6584, 0.25]], "relaxed_in": "revPBE", "starting_structure": "a calculated one from the Materials Project", "before_relaxation": {"space_group": "P6_3/mmc", "cell": {"a": 5.221, "c": 8.656}, "sites": [["Hf", "4f", "1/3", "2/3", 0.0648], ["Al", "2a", 0, 0, 0], ["Al", "6h", 0.8293, 0.6586, 0.25]]}}, "values": {"volume_Å3_per_atom": 17.62, "density_g_per_cm3": 7.3, "formation_energy_eV_per_atom": -0.436, "band_gap_eV": 0.0, "magnetic_order": "none"}, "notes_on_the_results": {"notes": ["Relaxed HfAl₂: space group P6_3/mmc, 12 atoms in the primitive cell, 17.62 Å³ per atom, 7.30 g/cm³", "Neighbours: Hf has 12 Al (9 at 3.10 and 3 at 3.13 Å) and 4 Hf at 3.25 Å. Al1 has 6 Al at 2.69 Å and 6 Hf at 3.10 Å [icosahedron]. Al2 has 6 Al (2 at 2.58, 2 at 2.69 and 2 at 2.71 Å) and 6 Hf (4 at 3.10 and 2 at 3.13 Å) [icosahedron].", "Formation energy: −0.436 eV per atom, from hcp Hf (space group P6_3/mmc) and fcc Al (space group Fm-3m).", "Magnetism: no moments. No lower state came from starting with parallel spins.", "Band gap (revPBE): none, so it is a metal. The density of states at the Fermi level, averaged over about 0.1 eV, is 0.31 per eV per atom."]}, "run_times": {"this_calculation": ["revPBE single point, 5 runs (12 atoms): from 10 s (196 k-points, light settings) to 27 s (196 k-points, spin-polarised, light settings) on 4 vCPUs, summing to 86 s.", "revPBE relaxation (12 atoms, 245 k-points, 5 steps): 18 s on 4 vCPUs (AMD EPYC).", "revPBE single point with band energies (12 atoms, 320 k-points, bands at 112 k-points): 28 s on 4 vCPUs (AMD EPYC).", "Together these used 8.8 vCPU-minutes."]}}